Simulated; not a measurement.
{"subject": "Diffusion of one Ir adatom at an A step (with a square microfacet) of Ir(111)", "series": ["Adatoms at an A step (with a square microfacet) of Ir(111), in which the adatom changes", "Ir adatoms at an A step (with a square microfacet) of metals' close-packed faces, in which the substrate's metal changes", "Metals' own adatoms at an A step (with a square microfacet) of metals' close-packed faces, in which the metal changes"], "substrate": "The cell has Ir₈₀ and one adatom, in 10.84 × 11.18 Å at 90°, and is 24.3 Å high. It was cut from the fcc crystal (a = 3.834 Å in r²SCAN+rVV10), with close-packed rows along x, and its lowest 40 atoms are held. The slab is the vicinal (3 2 2) face, whose straight steps have no kinks and lie only four or five rows apart. The clean slab was relaxed in each semilocal method, also from one random shake, which found nothing lower by over 0.02 eV. No other reconstruction was tried, whatever the real face does.", "method": {"r²SCAN+rVV10": "Plane-wave PAW in the DFT code, with a cutoff of 570 eV (the middle of a smooth one), 3 × 3 k-points centred on Γ, Gaussian smearing of 0.15 eV extrapolated to zero, and a dipole correction. Spin is collinear, with a free moment. Each site and saddle is converged to 0.03 eV/Å on DFT's own forces, and each saddle's DFT curvature along its path is negative or nearly zero, unless a doubt says otherwise. Forces had an SCF tolerance of 1e-6 eV an atom, which is looser than the default. Each energy had the default, and the program's search for lower electronic states.", "PBEsol": "Converged in the same way at its own lattice constant (-0.1%), with a cutoff of 420 eV. Its points began at r²SCAN+rVV10's, and it had no search of its own for other sites or paths.", "RPBE": "Converged in the same way at its own lattice constant (+1.4%), with a cutoff of 420 eV. Its points began at r²SCAN+rVV10's, and it had no search of its own for other sites or paths.", "search": "The learned potential PET-MAD-S v1.6.0 and then PET-OMAD-S v1.0.0, corrected to this case's 48 r²SCAN+rVV10 points, proposed the structures. From 18 unlike places it found 7 sites and traced 4 paths between sites, and 3 exchanges with one surface atom, of which DFT followed the lowest if it came within about 0.6 eV of the hops. Every energy here is DFT's, but which sites a saddle joins, and the stability of each point in other directions, rest on that corrected potential.", "left_out": "The energies have no zero-point or thermal part, and no spin–orbit coupling. The cell is neutral, and the surface has no defects but those named."}, "known_errors": ["Against 5 measured barriers along steps, r²SCAN+rVV10's median error is 35% (0.27 eV), and against 10 measured Ehrlich–Schwoebel barriers it is 0.15 eV (120% of their mean size), with 0.68 eV the worst. PBEsol's are 39% and 136%, and RPBE's 30% and 98%. Always guessing the median measured value would err by 18% and 0.05 eV (44%), so both miss our marks. It was noticed afterwards that one measured descent probably counts from a trap at the step's brink. Counted so, r²SCAN+rVV10's median error falls to 0.10 eV (85%), which still misses. Real steps have kinks, at which descent can be easier. On flat faces, mostly of metals, r²SCAN+rVV10's barriers have a median error of 26% against 87 measurements, which misses our mark of 20%.", "Against 26 measured adsorption energies of metal atoms, nearly all on metals, r²SCAN+rVV10's median error is 26% (0.53 eV; always guessing the measured median gives 15%), and it binds too strongly in 21. That misses our mark of 10%.", "A harder search from other starts, begun on another potential, was made for 7 random cases of this sort (1 slower one had not ended, and may do worse). It changed none of 27 barriers by over 0.03 eV, and 1 more had a value in only one of the searches. Rearranged structures are only met by chance, and it met one over 0.1 eV below the usual search's lowest in none of those cases.", "In 4 random cases at steps, one more layer with a finer k-mesh and more vacuum changed barriers by a mean of 0.02 eV (4% of their mean size) and at most 0.05 eV, and adsorption energies by a mean of 0.01 eV (1% or less of their mean size) and at most 0.01 eV. It changed one case's Ehrlich–Schwoebel barriers by more, from +0.09 to -0.06 eV by a hop, and from -0.07 to -0.16 by exchange. Wider terraces weren't tried. "], "meanings": "An adsorption energy is from the clean slab and the free atom, and is negative where the atom binds. The terrace's hop runs along the step, between the first and second rows behind the edge's own. A barrier for descending counts from the lowest site at the brink, or from the terrace's if the brink has none. An Ehrlich–Schwoebel barrier is the descent's saddle less that of the terrace's hop. In an exchange the adatom takes the place of an atom of the edge, and pushes it out to the step's foot. Exchange on the terrace and along the foot isn't covered, though on some (100) faces it is the terrace's easier move.", "energies_eV": {"barrier for hopping on the terrace": {"r²SCAN+rVV10": 0.364, "PBEsol": 0.412, "RPBE": 0.374}, "barrier for hopping along the step's foot": {"r²SCAN+rVV10": 1.234, "PBEsol": 1.255, "RPBE": 1.137}, "barrier for descending by a hop": {"r²SCAN+rVV10": 0.459, "PBEsol": 0.526, "RPBE": 0.417}, "Ehrlich–Schwoebel barrier, by a hop": {"r²SCAN+rVV10": -0.241, "PBEsol": -0.272, "RPBE": -0.344}, "barrier for descending by exchange": {"r²SCAN+rVV10": 0.369, "PBEsol": 0.459, "RPBE": 0.431}, "Ehrlich–Schwoebel barrier, by exchange": {"r²SCAN+rVV10": -0.332, "PBEsol": -0.338, "RPBE": -0.33}, "energy at the step's foot, from the terrace": {"r²SCAN+rVV10": -1.717, "PBEsol": -1.745, "RPBE": -1.428}, "adsorption energy at the step's foot": {"r²SCAN+rVV10": -7.162, "PBEsol": -7.881, "RPBE": -6.171}}, "agreement_between_methods": ["The barrier for hopping along the step's foot spans 0.118 eV among these 3 methods, or 10% of their mean size.", "The adsorption energy at the step's foot spans 1.710 eV among these 3 methods, or 24% of their mean size.", "Of descent by a hop and descent by exchange, descent by exchange is lower in r²SCAN+rVV10 and PBEsol, while the two lie within 0.02 eV in RPBE.", "They agree on the sign of each energy that more than one of them gives."], "rates_per_second": {"about": "At 25, 100, 250 and 400 °C, for crossing one copy of that saddle from the site that its barrier counts from, by transition-state theory with no tunnelling or recrossing. Every method takes r²SCAN+rVV10's prefactors, which treat the adatom alone, on a held slab, as a quantum harmonic oscillator. The prefactors haven't been checked against measurements, and an error of 0.1 eV in a barrier changes a rate 49-fold at 25 °C and 5.6-fold at 400 °C.", "hopping on the terrace": {"prefactor": "2.6e12, 2.6e12, 2.6e12, 2.6e12 (from vibrations of 2.8, 2.9 and 4.8 THz at the site, and 3.1 and 4.9 THz across the saddle)", "r²SCAN+rVV10": "1.8e6, 3.2e7, 8.1e8, 4.9e9", "PBEsol": "2.8e5, 7.1e6, 2.8e8, 2.1e9", "RPBE": "1.2e6, 2.3e7, 6.5e8, 4.1e9", "fastest_over_slowest": "6.5, 4.4, 2.9, 2.3"}, "hopping along the step's foot": {"prefactor": "4.2e12, 4.2e12, 4.2e12, 4.2e12 (from vibrations of 3.3, 3.3 and 4.8 THz at the site, and 2.5 and 5.1 THz across the saddle)", "r²SCAN+rVV10": "5.8e-9, 9.0e-5, 5.4e0, 2.4e3", "PBEsol": "2.6e-9, 4.7e-5, 3.4e0, 1.7e3", "RPBE": "2.5e-7, 1.8e-3, 4.6e1, 1.3e4", "fastest_over_slowest": "99, 39, 14, 7.6"}, "descending by a hop": {"prefactor": "1.9e12, 1.9e12, 1.9e12, 1.9e12 (from vibrations of 2.4, 2.8 and 5.1 THz at the site, and 3.5 and 5.1 THz across the saddle)", "r²SCAN+rVV10": "3.4e4, 1.2e6, 7.3e7, 7.1e8", "PBEsol": "2.5e3, 1.5e5, 1.7e7, 2.2e8", "RPBE": "1.7e5, 4.5e6, 1.9e8, 1.5e9", "fastest_over_slowest": "70, 30, 11, 6.5"}, "descending by exchange": {"prefactor": "2.6e12, 2.6e12, 2.6e12, 2.6e12 (assumed to be that for hopping on the terrace, so these rates may be tenfold off or more)", "r²SCAN+rVV10": "1.5e6, 2.7e7, 7.2e8, 4.5e9", "PBEsol": "4.6e4, 1.6e6, 9.8e7, 9.5e8", "RPBE": "1.4e5, 3.9e6, 1.8e8, 1.5e9", "fastest_over_slowest": "33, 16, 7.4, 4.7"}}, "sites_and_saddles_in_r²SCAN+rVV10": {"terrace site": {"nearest_neighbours_A": "2 Ir at 2.43, 1 Ir at 2.44", "distance_beyond_the_edge's_row_A": -2.99, "height_over_the_edge's_row_A": 1.83, "most_displaced_atom_of_the_slab": "Ir, by 0.19 Å", "adatom's_Bader_charge_e": -0.07, "adatom's_Hirshfeld_moment_muB": 0.93, "cell's_moment_muB": 1.98, "change_in_the_work_function_eV": -0.37, "atoms_around_the_adatom_A": "Ir 0.00 0.00 0.00; Ir -1.49 -1.17 -1.53; Ir 1.49 -1.17 -1.53; Ir 0.00 1.36 -2.02; Ir 0.00 -3.33 -1.19; Ir -2.73 1.20 -2.06; Ir 2.73 1.20 -2.05; Ir 0.00 -0.75 -3.87"}, "saddle on the terrace": {"energy_over_the_terrace_site_eV": 0.364, "nearest_neighbours_A": "2 Ir at 2.40", "distance_beyond_the_edge's_row_A": -3.38, "height_over_the_edge's_row_A": 1.95, "most_displaced_atom_of_the_slab": "Ir, by 0.19 Å", "adatom's_Bader_charge_e": -0.04, "adatom's_Hirshfeld_moment_muB": 1.26, "cell's_moment_muB": 2.11, "change_in_the_work_function_eV": -0.41, "adatom's_rough_share_of_the_motion_along_the_path": 0.93, "atoms_around_the_adatom_A": "Ir 0.00 0.00 0.00; Ir -0.77 -1.63 -1.58; Ir 0.75 0.93 -2.09; Ir -2.00 0.78 -2.03; Ir 2.03 -1.48 -1.59; Ir 0.70 -3.74 -1.24; Ir -3.42 -1.50 -1.64; Ir 3.43 0.79 -2.10; Ir -0.67 3.13 -2.57; Ir 0.69 -1.17 -3.93"}, "site at the brink": {"energy_over_the_terrace_site_eV": -0.337, "nearest_neighbours_A": "2 Ir at 2.43, 1 Ir at 2.49", "distance_beyond_the_edge's_row_A": -0.56, "height_over_the_edge's_row_A": 1.89, "most_displaced_atom_of_the_slab": "Ir, by 0.12 Å", "adatom's_Bader_charge_e": -0.11, "adatom's_Hirshfeld_moment_muB": 0.75, "cell's_moment_muB": 1.42, "change_in_the_work_function_eV": -0.45, "atoms_around_the_adatom_A": "Ir 0.00 0.00 0.00; Ir 1.44 -1.00 -1.69; Ir -1.44 -1.00 -1.69; Ir 0.00 1.36 -2.09; Ir -2.74 1.29 -2.15; Ir 2.74 1.29 -2.15; Ir 0.00 -0.75 -3.97"}, "saddle of the descent by a hop": {"energy_over_the_terrace_site_eV": 0.123, "nearest_neighbours_A": "2 Ir at 2.35", "distance_beyond_the_edge's_row_A": 0.58, "height_over_the_edge's_row_A": 1.84, "most_displaced_atom_of_the_slab": "Ir, by 0.16 Å", "adatom's_Bader_charge_e": -0.11, "adatom's_Hirshfeld_moment_muB": 1.05, "cell's_moment_muB": 1.41, "change_in_the_work_function_eV": -0.38, "adatom's_rough_share_of_the_motion_along_the_path": 0.97, "atoms_around_the_adatom_A": "Ir 0.00 0.00 0.00; Ir -1.48 0.15 -1.83; Ir 1.48 0.15 -1.83; Ir 0.00 2.40 -2.31; Ir 0.00 0.38 -4.14; Ir -1.36 -1.89 -3.57; Ir 1.36 -1.89 -3.57"}, "saddle of the descent by exchange": {"energy_over_the_terrace_site_eV": 0.032, "nearest_neighbours_A": "1 Ir at 2.33, 2 Ir at 2.47", "distance_beyond_the_edge's_row_A": -0.32, "height_over_the_edge's_row_A": 1.27, "most_displaced_atom_of_the_slab": "Ir, by 1.37 Å, with its neighbours 1 Ir at 2.33, 1 Ir at 2.40, 1 Ir at 2.44 Å", "adatom's_Bader_charge_e": -0.09, "adatom's_Hirshfeld_moment_muB": 0.48, "cell's_moment_muB": 1.22, "change_in_the_work_function_eV": -0.08, "adatom's_rough_share_of_the_motion_along_the_path": 0.29, "atoms_around_the_adatom_A": "Ir 0.00 0.00 0.00; Ir -1.37 -1.66 -0.90; Ir 2.12 -0.53 -1.14; Ir 0.76 1.73 -1.59; Ir -1.94 1.65 -1.53; Ir 0.78 -0.37 -3.40; Ir -3.47 -0.54 -1.14; Ir -1.92 -0.39 -3.35; Ir -0.54 -2.73 -2.93; Ir 3.50 1.67 -1.60"}, "site at the step's foot": {"energy_over_the_terrace_site_eV": -1.717, "nearest_neighbours_A": "2 Ir at 2.52, 2 Ir at 2.59, 1 Ir at 2.70", "distance_beyond_the_edge's_row_A": 2.26, "height_over_the_edge's_row_A": -0.02, "most_displaced_atom_of_the_slab": "Ir, by 0.09 Å", "adatom's_Bader_charge_e": -0.05, "adatom's_Hirshfeld_moment_muB": 0.29, "cell's_moment_muB": 0.68, "change_in_the_work_function_eV": -0.12, "atoms_around_the_adatom_A": "Ir 0.00 0.00 0.00; Ir -1.41 0.10 -2.09; Ir 1.41 0.10 -2.09; Ir 1.37 2.16 -0.40; Ir -1.37 2.16 -0.40; Ir 0.00 -2.14 -1.66; Ir 0.00 2.43 -2.66; Ir -2.73 -2.18 -1.74; Ir 2.73 -2.18 -1.74"}, "saddle along the step's foot": {"energy_over_the_terrace_site_eV": -0.483, "nearest_neighbours_A": "1 Ir at 2.40, 1 Ir at 2.60, 1 Ir at 2.62, 1 Ir at 2.85", "distance_beyond_the_edge's_row_A": 2.76, "height_over_the_edge's_row_A": -0.08, "most_displaced_atom_of_the_slab": "Ir, by 0.19 Å", "adatom's_Bader_charge_e": -0.04, "adatom's_Hirshfeld_moment_muB": 0.0, "change_in_the_work_function_eV": -0.14, "adatom's_rough_share_of_the_motion_along_the_path": 0.95, "atoms_around_the_adatom_A": "Ir 0.00 0.00 0.00; Ir -0.29 0.64 -2.30; Ir -0.26 2.55 -0.46; Ir 1.09 -1.66 -1.71; Ir -1.60 -1.64 -1.69; Ir 2.46 0.61 -2.14; Ir 2.46 2.68 -0.45; Ir -3.01 0.61 -2.16; Ir -3.00 2.69 -0.46; Ir 1.10 2.92 -2.70"}}, "clean_surface": {"work_function_eV": {"r²SCAN+rVV10": 5.49, "PBEsol": 5.48, "RPBE": 5.22}}, "free_atom": {"moment_muB": {"r²SCAN+rVV10": 3.0, "PBEsol": 3.0, "RPBE": 3.0}}, "run_times": ["r²SCAN+rVV10 relaxation of a bulk metal in the DFT code (1 atoms): 12 s on 8 vCPUs (AMD EPYC).", "r²SCAN+rVV10 relaxation of a clean slab (80 atoms): 1,100 s on 16 vCPUs (AMD EPYC).", "search for sites and paths on the learned potential PET-MAD-S v1.6.0 (81 atoms): 477 s on 8 vCPUs (AMD EPYC).", "r²SCAN+rVV10 single points that steer the search in the DFT code, 8 runs (81 atoms): 142 to 454 s each on 16 vCPUs (AMD EPYC).", "search for sites and paths on the learned potential PET-OMAD-S v1.0.0, corrected to the DFT points so far, 7 runs (81 atoms): 114 to 410 s each on 8 vCPUs (AMD EPYC).", "r²SCAN+rVV10 points that settle a minimum, and its search for lower states, in the DFT code, 4 runs (81 atoms): 766 to 1,077 s each on 16 vCPUs (AMD EPYC).", "r²SCAN+rVV10 points that settle a saddle, and its search for lower states, in the DFT code, 4 runs (81 atoms): 1,110 to 1,925 s each on 16 vCPUs (AMD EPYC).", "r²SCAN+rVV10 points that settle a saddle, and its search for lower states, in the DFT code (81 atoms): 2,145 s on 32 vCPUs (AMD EPYC).", "r²SCAN+rVV10 single point of a clean slab, with the search for lower states, in the DFT code (80 atoms): 826 s on 16 vCPUs (AMD EPYC).", "r²SCAN+rVV10 states of a free atom in the DFT code (1 atoms): 242 s on 8 vCPUs (AMD EPYC).", "r²SCAN+rVV10 single points for the adatom's vibrations in the DFT code, 6 runs (81 atoms): 314 to 1,178 s each on 16 vCPUs (AMD EPYC).", "PBEsol relaxation of a bulk metal in the DFT code (1 atoms): 8 s on 8 vCPUs (AMD EPYC).", "PBEsol relaxation of a clean slab, 2 runs (80 atoms): 39 to 290 s each on 16 vCPUs (AMD EPYC).", "PBEsol single point of a clean slab, with the search for lower states, in the DFT code (80 atoms): 305 s on 16 vCPUs (AMD EPYC).", "PBEsol states of a free atom in the DFT code (1 atoms): 30 s on 8 vCPUs (AMD EPYC).", "PBEsol points that settle a minimum, and its search for lower states, in the DFT code, 3 runs (81 atoms): 314 to 492 s each on 16 vCPUs (AMD EPYC).", "PBEsol points that settle a saddle, and its search for lower states, in the DFT code, 4 runs (81 atoms): 401 to 706 s each on 16 vCPUs (AMD EPYC).", "RPBE relaxation of a bulk metal in the DFT code (1 atoms): 9 s on 8 vCPUs (AMD EPYC).", "RPBE relaxation of a clean slab, 2 runs (80 atoms): 39 to 423 s each on 16 vCPUs (AMD EPYC).", "RPBE single point of a clean slab, with the search for lower states, in the DFT code (80 atoms): 300 s on 16 vCPUs (AMD EPYC).", "RPBE states of a free atom in the DFT code (1 atoms): 49 s on 8 vCPUs (AMD EPYC).", "RPBE points that settle a minimum, and its search for lower states, in the DFT code, 3 runs (81 atoms): 334 to 503 s each on 16 vCPUs (AMD EPYC).", "RPBE points that settle a saddle, and its search for lower states, in the DFT code, 4 runs (81 atoms): 398 to 817 s each on 16 vCPUs (AMD EPYC)."]}